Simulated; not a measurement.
{"material": "amorphous SiO₂/largely crystalline HfO₂ with an oxide layer of 50% Gd and 50% Nb", "family": "dipole layers between amorphous silica and largely crystalline hafnia", "design": {"dopant": "Nb", "codopant": "Gd", "share": 50}, "added_cations_1e14_per_cm2": {"Gd": 3.63, "Nb": 3.63}, "method": "Learned potentials made this structure. NEP89 quenched the two films, and PET-MAD relaxed them, and then, with every mass set to 25 u, melted the middle of the stack at 5000 K, held it at 3200 K for 4.5 ps, cooled it to 1400 K in 9 ps and then to 100 K, and relaxed it. r²SCAN in VASP at 420 eV (PAW, Γ point, dipole correction) then relaxed it for up to 12 steps, towards 0.12 eV/Å. Atoms tagged 0 stayed where the potentials put them, and those tagged 2 moved as one body. A threshold shift is the vacuum step of a blank, which is the same stack with a layer of HfO₂, less this stack's. The learned potential is poor for open 4f shells, so it melted Y in place of Gd, and only the DFT relaxation tells the two apart. There Gd is trivalent, with its 4f electrons held in the core, so their levels are left out of the gap. Our DFT code has no PAW file of Eu, Gd or Yb with 4f in the core, so VASP calculated these cells. The undoped ones are our DFT code's.", "check_against_measurements": "This method missed its check: for six elements, differences between mean shifts were 0.32 V off, where 0.25 was allowed and predicting no change gives 0.44. That supports a large change's direction, and not its size. The other quantities are unchecked. Measured with Gd alone, in other stacks: about −0.35 V from a cap of unknown dose, though +0.11 V without the gate's silicon overlayer (Caraveo-Frescas et al., Applied Physics Letters, 2012). No measured shift was compared for Nb.", "limits": "There is no silicon channel, gate metal or fixed charge, and the layer was put at the interface by hand. The potentials have no explicit long-range electrostatics. PET-MAD's energies favour large dipoles more than r²SCAN's do, so it probably exaggerates differences between layers. The slab's free faces can set its gap. The melt's height is fixed by an assumed volume for each oxide, which the added thickness mostly repeats.", "note": "This is one small glass. Its step scatters from glass to glass by 0.6 to 1.2 V, depending on the layer, so only the mean of many is a prediction. A state's shares are of its weight inside VASP's PAW spheres, and another division would give other shares.", "zero_of_the_shifts": "The blank only adds HfO₂ to HfO₂, which should shift nothing, yet its vacuum step lies 0.26 ± 0.05 V from that of the stack with no layer, for an unknown cause. So the zero of these shifts is unsure by about that much, and those from the blank were mostly more negative than the measured ones. This layer's mean shift is negative from the blank and positive from the stack with no layer, so the calculation doesn't show which way it moves a threshold.", "threshold_shift_of_all_cells_V": {"mean": -0.213, "standard_error": 0.074, "cells": 127, "mean_from_the_stack_with_no_layer": 0.05}, "r2SCAN": {"vacuum_step_hafnia_less_silica_eV": -2.319, "slab_gap_eV": 2.807, "highest_filled_state_shares": {"Si": 0.0, "O": 0.97, "Hf": 0.0, "Gd": 0.02, "Nb": 0.01}, "lowest_empty_state_shares": {"Si": 0.01, "O": 0.13, "Hf": 0.05, "Gd": 0.02, "Nb": 0.8}, "threshold_shift_V": 0.719, "largest_force_left_eV_per_angstrom": 0.089, "dopants": {"Gd": {"effective_coordination_number": 5.06, "oxygen_bond_angstrom": 2.292, "share_of_its_oxygens_on_Si": 0.3, "share_of_its_oxygens_on_Hf": 0.6}, "Nb": {"effective_coordination_number": 4.76, "oxygen_bond_angstrom": 1.941, "share_of_its_oxygens_on_Si": 0.32, "share_of_its_oxygens_on_Hf": 0.47}}, "Si_O_Si_bridges": 42, "oxygens_on_one_Si": 12, "O_O_bonds": 0}, "structure_from_the_learned_potentials": {"cell_angstrom": [10.5, 10.5, 30.0], "elements": "Si Si Si Si O Si O O O O O O O O Si O Si O O O O Si Si O Si O Si Si O Si O Si O O Si O O Si Si O Si O O O Si O Si O O O O O O O O Si O O O Si O O O O O O Si O O O Si O O O O Hf Hf Hf O O Hf O Hf O Hf O O Hf O O Hf Hf O O Hf Hf O O Hf Hf O O O O Hf O O Hf O Hf O O Hf O O O O O O O Hf O O O O Hf Hf O O O O O Hf Hf O O O O O O O O Hf Hf O Gd O O O O O Nb Nb Gd O O O O O Gd Nb O O Nb O O Gd O", "tags": "101101010100101010011001100100000010100100011100110111110010110101011110122222222111122111122121111111221112212121212212111211212211122212122222111111111111111111111111", "positions_angstrom": [[6.234, 2.406, 11.854], [0.029, 0.477, 6.484], [4.806, 2.613, 14.4], [2.136, 1.998, 10.314], [0.359, 4.674, 5.844], [10.13, 3.438, 11.008], [9.82, 3.483, 7.866], [7.513, 3.496, 17.201], [0.684, 6.24, 8.054], [7.123, 1.067, 11.689], [0.181, 1.954, 5.832], [3.672, 9.9, 8.136], [7.581, 6.534, 12.773], [10.15, 7.222, 5.855], [4.546, 3.782, 9.784], [7.643, 7.976, 5.933], [10.385, 5.961, 9.438], [6.54, 6.491, 7.731], [8.519, 3.264, 5.564], [5.72, 10.438, 9.764], [3.247, 9.988, 13.581], [5.299, 6.483, 8.743], [2.772, 0.63, 7.534], [5.984, 1.782, 15.277], [7.03, 10.273, 10.71], [7.267, 3.893, 7.786], [9.726, 9.904, 9.004], [2.121, 5.255, 16.025], [4.418, 3.445, 8.235], [9.18, 8.419, 6.36], [9.658, 9.838, 5.684], [4.358, 3.107, 6.665], [4.987, 6.878, 5.653], [2.139, 1.494, 8.762], [0.207, 8.553, 11.264], [1.559, 10.446, 6.692], [6.876, 8.91, 11.599], [0.732, 6.16, 6.424], [6.57, 6.749, 6.143], [5.211, 7.972, 9.314], [3.713, 6.039, 6.315], [9.44, 8.628, 7.979], [3.912, 6.239, 7.919], [5.67, 2.825, 10.417], [4.495, 9.402, 9.492], [1.451, 8.927, 12.195], [8.556, 4.02, 8.741], [9.779, 0.637, 7.928], [7.022, 3.684, 12.479], [3.616, 5.014, 16.703], [2.232, 6.563, 5.922], [0.392, 4.71, 10.317], [5.168, 5.313, 9.895], [2.039, 6.94, 16.074], [8.687, 3.27, 10.182], [7.862, 8.142, 12.618], [7.074, 5.351, 5.493], [8.817, 5.601, 9.064], [0.137, 7.192, 10.433], [9.993, 3.36, 6.255], [0.37, 9.685, 10.08], [0.576, 2.202, 10.602], [3.708, 4.437, 5.967], [10.04, 3.506, 12.593], [3.584, 1.677, 6.576], [0.912, 4.566, 16.922], [7.146, 3.866, 6.161], [3.108, 3.333, 10.433], [3.643, 9.22, 10.856], [8.367, 10.153, 9.844], [2.767, 9.914, 12.046], [5.812, 2.971, 5.931], [7.608, 2.9, 20.282], [0.723, 6.77, 24.454], [7.727, 6.769, 24.447], [4.226, 0.151, 22.977], [5.976, 2.815, 24.077], [7.726, 0.153, 22.978], [5.976, 4.286, 22.685], [9.478, 6.814, 22.492], [9.475, 2.815, 24.084], [9.734, 8.467, 18.716], [7.892, 4.432, 19.02], [9.243, 6.585, 16.176], [9.924, 0.288, 16.722], [5.977, 6.813, 22.492], [9.477, 4.286, 22.693], [4.148, 10.001, 18.845], [0.452, 1.396, 15.485], [5.891, 0.773, 18.63], [2.394, 6.909, 20.282], [7.726, 5.4, 22.974], [7.722, 3.963, 24.505], [0.703, 8.212, 20.804], [0.726, 5.402, 22.98], [0.916, 9.688, 19.407], [2.482, 0.832, 18.899], [3.986, 9.473, 16.9], [9.562, 7.089, 20.376], [2.615, 2.129, 20.42], [0.761, 2.956, 20.506], [6.099, 5.428, 18.815], [2.473, 1.566, 22.495], [2.475, 9.539, 22.693], [9.55, 1.82, 20.339], [2.541, 3.972, 19.134], [8.414, 4.385, 14.738], [0.724, 0.153, 22.98], [5.978, 1.563, 22.494], [5.977, 1.731, 20.488], [2.472, 6.817, 22.496], [9.342, 5.76, 18.822], [4.226, 5.401, 22.976], [4.505, 3.102, 20.257], [4.228, 6.768, 24.45], [4.998, 2.111, 12.871], [9.475, 9.537, 22.688], [4.227, 3.96, 24.503], [3.873, 6.567, 18.599], [5.977, 9.535, 22.688], [0.286, 7.594, 17.029], [9.563, 3.208, 18.768], [0.731, 5.604, 20.835], [0.725, 1.52, 24.455], [7.708, 5.562, 20.84], [6.033, 6.868, 20.37], [2.476, 2.815, 24.08], [5.507, 8.639, 19.508], [7.724, 9.211, 24.505], [0.723, 9.213, 24.505], [2.774, 8.785, 19.618], [7.78, 8.017, 20.439], [0.568, 4.529, 18.967], [2.475, 8.065, 24.081], [4.226, 9.21, 24.504], [0.726, 3.963, 24.507], [9.855, 0.539, 18.778], [7.726, 1.52, 24.454], [7.741, 0.428, 20.773], [4.225, 1.518, 24.449], [2.476, 4.287, 22.691], [9.475, 1.566, 22.498], [5.976, 8.063, 24.077], [9.475, 8.064, 24.078], [3.444, 2.148, 15.077], [2.638, 0.239, 15.448], [9.442, 9.025, 16.011], [9.381, 8.536, 12.196], [5.026, 3.09, 17.72], [4.197, 5.839, 20.863], [6.799, 8.317, 17.154], [6.523, 1.996, 17.021], [4.258, 4.58, 18.606], [0.053, 3.531, 14.62], [1.104, 9.574, 17.209], [0.693, 0.474, 20.912], [7.592, 8.714, 14.122], [2.571, 0.915, 11.438], [7.936, 0.683, 17.021], [4.48, 7.285, 16.648], [7.002, 4.988, 13.855], [1.197, 6.643, 18.629], [6.368, 6.491, 15.286], [7.809, 7.724, 15.732], [5.326, 4.161, 14.467], [1.823, 4.705, 14.566], [7.613, 9.575, 18.939], [4.258, 0.524, 20.821]]}, "structure_after_r2SCAN": {"cell_angstrom": [10.5, 10.5, 30.0], "elements": "Si Si Si Si O Si O O O O O O O O Si O Si O O O O Si Si O Si O Si Si O Si O Si O O Si O O Si Si O Si O O O Si O Si O O O O O O O O Si O O O Si O O O O O O Si O O O Si O O O O Hf Hf Hf O O Hf O Hf O Hf O O Hf O O Hf Hf O O Hf Hf O O Hf Hf O O O O Hf O O Hf O Hf O O Hf O O O O O O O Hf O O O O Hf Hf O O O O O Hf Hf O O O O O O O O Hf Hf O Gd O O O O O Nb Nb Gd O O O O O Gd Nb O O Nb O O Gd O", "tags": "101101010100101010011001100100000010100100011100110111110010110101011110122222222111122111122121111111221112212121212212111211212211122212122222111111111111111111111111", "positions_angstrom": [[6.329, 2.552, 11.835], [0.029, 0.477, 6.484], [4.975, 2.897, 14.388], [2.152, 2.006, 10.306], [0.359, 4.674, 5.844], [10.154, 3.458, 10.991], [9.82, 3.483, 7.866], [7.8, 3.903, 17.262], [0.684, 6.24, 8.054], [7.17, 1.185, 11.653], [0.181, 1.954, 5.832], [3.672, 9.9, 8.136], [7.666, 6.74, 12.708], [10.15, 7.222, 5.855], [4.546, 3.808, 9.776], [7.643, 7.976, 5.933], [10.384, 5.982, 9.434], [6.54, 6.491, 7.731], [8.519, 3.264, 5.564], [5.743, 10.491, 9.728], [3.329, 10.066, 13.574], [5.299, 6.483, 8.743], [2.772, 0.63, 7.534], [6.241, 2.153, 15.22], [7.044, 10.384, 10.69], [7.267, 3.893, 7.786], [9.726, 9.904, 9.004], [2.339, 5.632, 15.981], [4.418, 3.445, 8.235], [9.18, 8.419, 6.36], [9.658, 9.838, 5.684], [4.358, 3.107, 6.665], [4.987, 6.878, 5.653], [2.139, 1.494, 8.762], [0.281, 8.59, 11.233], [1.559, 10.446, 6.692], [6.884, 9.067, 11.638], [0.732, 6.16, 6.424], [6.57, 6.749, 6.143], [5.231, 7.989, 9.288], [3.713, 6.039, 6.315], [9.44, 8.628, 7.979], [3.912, 6.239, 7.919], [5.713, 2.904, 10.406], [4.533, 9.424, 9.472], [1.532, 8.937, 12.168], [8.556, 4.02, 8.741], [9.779, 0.637, 7.928], [7.151, 3.821, 12.448], [3.85, 5.432, 16.639], [2.232, 6.563, 5.922], [0.407, 4.724, 10.293], [5.146, 5.342, 9.909], [2.235, 7.317, 16.023], [8.705, 3.274, 10.186], [7.946, 8.344, 12.601], [7.074, 5.351, 5.493], [8.817, 5.601, 9.064], [0.136, 7.202, 10.453], [9.993, 3.36, 6.255], [0.422, 9.69, 10.026], [0.596, 2.212, 10.62], [3.708, 4.437, 5.967], [10.097, 3.583, 12.578], [3.584, 1.677, 6.576], [1.21, 4.962, 16.977], [7.146, 3.866, 6.161], [3.12, 3.339, 10.432], [3.723, 9.255, 10.866], [8.388, 10.19, 9.85], [2.835, 9.942, 12.041], [5.812, 2.971, 5.931], [7.944, 3.338, 20.319], [1.07, 7.261, 24.436], [8.073, 7.26, 24.429], [4.573, 0.642, 22.959], [6.322, 3.306, 24.059], [8.073, 0.644, 22.96], [6.322, 4.777, 22.666], [9.825, 7.305, 22.474], [9.822, 3.306, 24.066], [10.06, 8.869, 18.73], [8.232, 4.848, 19.054], [9.543, 6.851, 16.196], [10.181, 0.595, 16.702], [6.324, 7.304, 22.473], [9.823, 4.777, 22.675], [4.469, 10.429, 18.854], [0.67, 1.678, 15.445], [6.203, 1.211, 18.623], [2.725, 7.362, 20.264], [8.073, 5.892, 22.956], [8.069, 4.454, 24.486], [1.044, 8.652, 20.781], [1.073, 5.894, 22.962], [1.237, 10.119, 19.388], [2.813, 1.256, 18.906], [4.281, 9.891, 16.931], [9.899, 7.528, 20.375], [2.96, 2.571, 20.398], [1.104, 3.372, 20.495], [6.426, 5.801, 18.845], [2.819, 2.057, 22.476], [2.822, 10.03, 22.675], [9.893, 2.24, 20.321], [2.868, 4.412, 19.185], [8.578, 4.639, 14.714], [1.071, 0.644, 22.962], [6.324, 2.054, 22.476], [6.329, 2.162, 20.48], [2.819, 7.308, 22.478], [9.683, 6.183, 18.852], [4.573, 5.892, 22.958], [4.874, 3.526, 20.192], [4.574, 7.259, 24.432], [5.105, 2.311, 12.886], [9.822, 10.028, 22.67], [4.573, 4.451, 24.484], [4.216, 6.996, 18.551], [6.323, 10.026, 22.669], [0.534, 7.929, 17.048], [9.885, 3.64, 18.808], [1.074, 6.06, 20.838], [1.072, 2.011, 24.437], [8.044, 6.007, 20.844], [6.362, 7.298, 20.356], [2.822, 3.306, 24.062], [5.815, 9.086, 19.556], [8.071, 9.702, 24.487], [1.069, 9.704, 24.487], [3.092, 9.218, 19.592], [8.106, 8.428, 20.425], [0.902, 4.95, 18.994], [2.821, 8.556, 24.063], [4.573, 9.701, 24.486], [1.073, 4.454, 24.489], [10.172, 0.958, 18.75], [8.073, 2.011, 24.436], [8.073, 0.874, 20.771], [4.572, 2.009, 24.431], [2.823, 4.778, 22.673], [9.822, 2.057, 22.48], [6.323, 8.554, 24.059], [9.822, 8.555, 24.06], [3.64, 2.431, 15.114], [2.835, 0.496, 15.435], [9.682, 9.317, 16.035], [9.454, 8.697, 12.151], [5.255, 3.472, 17.592], [4.537, 6.346, 20.873], [7.054, 8.616, 17.177], [6.808, 2.393, 16.979], [4.577, 4.988, 18.53], [0.227, 3.804, 14.571], [1.371, 9.932, 17.206], [1.014, 0.904, 20.898], [7.781, 8.931, 14.113], [2.603, 0.934, 11.432], [8.23, 1.053, 16.97], [4.725, 7.695, 16.543], [7.139, 5.198, 13.79], [1.54, 7.054, 18.629], [6.605, 6.733, 15.302], [8.061, 7.962, 15.745], [5.41, 4.469, 14.398], [1.991, 5.051, 14.545], [7.921, 9.983, 18.913], [4.597, 0.984, 20.819]]}, "run_times": ["melt and quench of 2 cells with the learned potential PET-MAD, 64 runs (168 atoms): 2,176 to 6,065 s each on 4 vCPUs (AMD EPYC, Intel Xeon).", "r²SCAN relaxation in VASP, 128 runs (168 atoms): 936 to 8,833 s each on 16 vCPUs (AMD EPYC, Intel Xeon).", "HSE06 single point in VASP, 4 runs (168 atoms): 1,689 to 2,091 s each on 16 vCPUs (AMD EPYC)."]}